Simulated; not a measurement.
{"formula": "CsAsF4", "space_group": "P2_1", "property": "Pockels effect", "method": {"name": "r²SCAN perturbation theory for χ⁽²⁾, the Raman tensors, the Born charges and the vibrations at Γ, in a clamped cell at 0 K and at low optical frequency", "program": "The DFT code, with our own scripts for combining those by Veithen, Gonze and Ghosez's formula", "known_error": "In our tests on ten bulk crystals with gaps over 1.5 eV in r²SCAN, a main entry was typically 16% from the measured one and 0.6 to 1.3 times it, but three or four times off against films of AlN and GaN, and other entries were rougher."}, "notes": ["r is in Voigt's notation, with x along a, y along b and z normal to both. Symmetry gives the entries that aren't listed, and all change sign in the inverted crystal.", "Each largest value is over all polarisations of the light and directions of the field. The field's sense, which isn't given, is the one that makes r positive, and its parts' signs follow that.", "A field E changes the refractive index n by −n³rE/2.", "The electrons' and the ions' parts are given for the six largest entries only.", "The remaining notes are on the crystal's structure and ground state.", "The gap of a halide in r²SCAN is typically 25 to 35% too narrow, by our tests."], "caution": "Some of these results are doubtful; see the notes after them.", "values": {"largest_r_pm_per_V": 1.04, "largest_n3r_pm_per_V": 3.24, "largest_n3r_over_the_permittivity_along_the_field_pm_per_V": 0.68, "of_the_largest_r": {"light_polarised": "at θ = 51° from z and φ = 93° from x", "field": "at θ = 47° from z and φ = −113° from x", "electrons_part_pm_per_V": 0.0, "ions_part_pm_per_V": 1.04, "clamped_permittivity_along_the_field": 4.84, "vibrations_that_give_most": [{"frequency_cm-1": 571, "part_pm_per_V": 0.51, "kinetic_energy": "79% on F and 21% on As"}, {"frequency_cm-1": 44, "part_pm_per_V": 0.38, "kinetic_energy": "53% on Cs, 27% on F and 20% on As"}, {"frequency_cm-1": 24, "part_pm_per_V": 0.26, "kinetic_energy": "48% on Cs, 28% on As and 24% on F"}]}, "of_the_largest_n3r_over_the_permittivity": {"light_polarised": "at θ = 50° from z and φ = 91° from x", "field": "at θ = 42° from z and φ = −123° from x", "refractive_index": 1.459, "r_pm_per_V": 1.03, "electrons_part_pm_per_V": 0.05, "ions_part_pm_per_V": 0.98, "clamped_permittivity_along_the_field": 4.74, "vibrations_that_give_most": [{"frequency_cm-1": 571, "part_pm_per_V": 0.42, "kinetic_energy": "79% on F and 21% on As"}, {"frequency_cm-1": 44, "part_pm_per_V": 0.33, "kinetic_energy": "53% on Cs, 27% on F and 20% on As"}]}, "r_pm_per_V": {"r22": -0.84, "r43": 0.71, "r12": 0.58, "r32": -0.5, "r41": -0.32, "r63": -0.31, "r61": -0.27, "r52": -0.13}, "electrons_parts_pm_per_V": {"r22": 0.3, "r43": 0.31, "r12": -0.04, "r32": 0.31, "r41": 0.0, "r63": -0.02}, "ions_parts_pm_per_V": {"r22": -1.14, "r43": 0.41, "r12": 0.62, "r32": -0.81, "r41": -0.32, "r63": -0.3}, "refractive_indices_for_light_polarised": {"at θ = 32° from z and φ = 180° from x": 1.44, "along b": 1.462, "at θ = 58° from z and φ = 0° from x": 1.502}}, "structure": {"cell": {"a": 6.611, "b": 4.809, "c": 8.495, "beta": 111.87}, "sites": [["Cs", "2a", 0.0985, 0, 0.282], ["As", "2a", 0.4565, 1.0081, 0.8086], ["F", "2a", 0.1544, -0.0049, 0.6623], ["F", "2a", 0.233, 0.4756, 0.0892], ["F", "2a", 0.4529, 0.6437, 0.7804], ["F", "2a", 0.4963, 0.586, 0.3769]], "relaxed_in": "r²SCAN", "starting_structure": "a measured one from the Crystallography Open Database"}, "ground_state": {"method": "r²SCAN", "program": "dft", "energy_above_hull_meV_per_atom": 0, "magnetic_order": "none"}, "notes_on_the_results": {"notes": ["The electrons' response keeps r²SCAN's own gap, which is about 5.3 eV on its k-mesh, though a mesh can miss the band edges. The cell is clamped, as above its acoustic resonances, so the part that a piezoelectric strain adds is left out.", "With the force constants stiffer by an assumed error of 0.06 eV/Å², the largest r would be about 0.92 pm/V. With them as much softer, it could change far more.", "The product n³r is largest for about the same light and field as r.", "With the force constants stiffer by an assumed error of 0.06 eV/Å², the r in the largest n³r over the permittivity would be about 0.91 pm/V. With them as much softer, it could change far more."]}, "run_times": {"this_property": ["r²SCAN DFPT Raman tensors and χ⁽²⁾ with their ground state (12 atoms, 24 k-points, further k-points of its own for the field's response): 23 s on 16 vCPUs (AMD EPYC).", "r²SCAN DFPT Γ-point phonons, permittivity and Born charges with their ground state (12 atoms, 36 k-points, further k-points of its own for the field's response): 25 s on 16 vCPUs (AMD EPYC).", "Together these used 13 vCPU-minutes."]}}